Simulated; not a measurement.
{"series": "Wet etching by peracetic acid, as an oxidant, with 3 further water molecules: MF₃–M′H₃", "what_changes": "the elements M and M′", "about": "These values are gathered from the members' own records, and the series may have further members that aren't given here. A pair of members is compared in the methods that have both. The methods disagree on it if two put it in opposite orders, each by more than any stated margin, and it's otherwise too close to tell if one is within that margin. Signs are counted likewise. A percentage is null where the mean size is within the margin. Agreement between methods doesn't show that they're right.", "quantities": [{"quantity": "the free-energy barrier at 25 °C, in kJ/mol, as the largest rise from the separate reactants, their complex or an intermediate", "methods_and_checks": ["Each cluster is a free molecule, whose name gives the bond that breaks after a dash, or as atoms 1 and 2 of its SMILES, and one step's rate isn't a film's etch rate. The functionals' values are def2-TZVPD single points by PySCF 2.15.1, in SMD water unless another continuum is named, on B3LYP-D4's structures, which a learned potential proposed, and with B3LYP-D4's vibrations. Any CCSD(T) is Psi4 1.11's DLPNO, with MP2's correction to the basis limit and ωB97M-V's solvation. The separate reactants are the cluster alone, and the etchant with its waters, each at 1 mol/L but for water, which is pure. Every method's barrier is along the path whose top is the lowest found by ωB97M-V, though it may start from a minimum beside that path, and every method's highest free energy is on that same path, which needn't be the lowest by the other methods. These calculations missed their check against measurements. ωB97M-V's barriers are 13 kJ/mol (17%) off on average for molecules in water, and order 49 of 53 clearly different pairs rightly, but its differences are about as far off as the measured ones are large. Against films' etch rates it's 27 kJ/mol (30%) off for Si, Ge and their compounds, and 44 (54%) too low for metals' oxides. It orders only 24 of 35 clear pairs of films rightly, and wrongly makes nitride faster than silica in dilute HF, and Ge slower than Si in H₂O₂.", "In our oxidations by peroxides, ωB97M-V is on average 14 kJ/mol (about 12% of the barrier) above CCSD(T) at 100 highest saddles whose O–O is over 1.7 Å, by up to 49, but on average level with it at 292 shorter ones. So a barrier with a long O–O is probably too high, and its choice between two mechanisms with unlike O–O lengths is unreliable.", "The products' complex is the lowest oxidised form that was found, which may lie further steps beyond the last saddle."], "members": [{"member": "SiF₃–SiH₃", "note": "Oxidation in several steps.", "ωB97M-V": 52.5, "PBE0-D3(BJ)": 39.0, "r²SCAN-D4": 27.9, "LC-ωPBE-D3(BJ)": 71.8, "ωB97M-V in C-PCM": 63.3}, {"member": "SiF₃–GeH₃", "note": "Oxidation in several steps.", "ωB97M-V": 49.5, "PBE0-D3(BJ)": 35.6, "r²SCAN-D4": 26.6, "LC-ωPBE-D3(BJ)": 65.7, "ωB97M-V in C-PCM": 61.5}, {"member": "GeF₃–SiH₃", "note": "Oxidation in several steps.", "ωB97M-V": 77.9, "PBE0-D3(BJ)": 53.7, "r²SCAN-D4": 30.2, "LC-ωPBE-D3(BJ)": 87.4, "ωB97M-V in C-PCM": 80.1}, {"member": "GeF₃–GeH₃", "note": "Oxidation in several steps. Its record lists a doubt.", "ωB97M-V": 78.0, "PBE0-D3(BJ)": 77.6, "LC-ωPBE-D3(BJ)": 113.9, "ωB97M-V in C-PCM": 79.1}, {"member": "SiF₃–SnH₃", "note": "Oxidation in several steps.", "ωB97M-V": 41.0, "PBE0-D3(BJ)": 34.3, "r²SCAN-D4": 26.9, "LC-ωPBE-D3(BJ)": 54.6, "ωB97M-V in C-PCM": 56.7}, {"member": "GeF₃–SnH₃", "note": "Oxidation in several steps. Its record lists a doubt.", "ωB97M-V": 80.2, "r²SCAN-D4": 68.1, "LC-ωPBE-D3(BJ)": 109.1, "ωB97M-V in C-PCM": 72.3}]}, {"quantity": "the path's highest free energy above the separate reactants at 25 °C, in kJ/mol", "methods_and_checks": ["Each cluster is a free molecule, whose name gives the bond that breaks after a dash, or as atoms 1 and 2 of its SMILES, and one step's rate isn't a film's etch rate. The functionals' values are def2-TZVPD single points by PySCF 2.15.1, in SMD water unless another continuum is named, on B3LYP-D4's structures, which a learned potential proposed, and with B3LYP-D4's vibrations. Any CCSD(T) is Psi4 1.11's DLPNO, with MP2's correction to the basis limit and ωB97M-V's solvation. The separate reactants are the cluster alone, and the etchant with its waters, each at 1 mol/L but for water, which is pure. Every method's barrier is along the path whose top is the lowest found by ωB97M-V, though it may start from a minimum beside that path, and every method's highest free energy is on that same path, which needn't be the lowest by the other methods. These calculations missed their check against measurements. ωB97M-V's barriers are 13 kJ/mol (17%) off on average for molecules in water, and order 49 of 53 clearly different pairs rightly, but its differences are about as far off as the measured ones are large. Against films' etch rates it's 27 kJ/mol (30%) off for Si, Ge and their compounds, and 44 (54%) too low for metals' oxides. It orders only 24 of 35 clear pairs of films rightly, and wrongly makes nitride faster than silica in dilute HF, and Ge slower than Si in H₂O₂.", "In our oxidations by peroxides, ωB97M-V is on average 14 kJ/mol (about 12% of the barrier) above CCSD(T) at 100 highest saddles whose O–O is over 1.7 Å, by up to 49, but on average level with it at 292 shorter ones. So a barrier with a long O–O is probably too high, and its choice between two mechanisms with unlike O–O lengths is unreliable.", "The products' complex is the lowest oxidised form that was found, which may lie further steps beyond the last saddle."], "members": [{"member": "SiF₃–SiH₃", "ωB97M-V": 52.5, "PBE0-D3(BJ)": 39.0, "r²SCAN-D4": 27.9, "LC-ωPBE-D3(BJ)": 71.8, "ωB97M-V in C-PCM": 63.3}, {"member": "SiF₃–GeH₃", "ωB97M-V": 49.5, "PBE0-D3(BJ)": 35.6, "r²SCAN-D4": 26.6, "LC-ωPBE-D3(BJ)": 65.7, "ωB97M-V in C-PCM": 61.5}, {"member": "GeF₃–SiH₃", "ωB97M-V": 28.6, "PBE0-D3(BJ)": 34.1, "r²SCAN-D4": 30.2, "LC-ωPBE-D3(BJ)": 57.3, "ωB97M-V in C-PCM": 32.3}, {"member": "GeF₃–GeH₃", "ωB97M-V": 78.0, "PBE0-D3(BJ)": 77.6, "LC-ωPBE-D3(BJ)": 113.9, "ωB97M-V in C-PCM": 79.1}, {"member": "SiF₃–SnH₃", "ωB97M-V": 41.0, "PBE0-D3(BJ)": 34.3, "r²SCAN-D4": 26.9, "LC-ωPBE-D3(BJ)": 54.6, "ωB97M-V in C-PCM": 56.7}, {"member": "GeF₃–SnH₃", "ωB97M-V": 79.8, "r²SCAN-D4": 68.1, "LC-ωPBE-D3(BJ)": 109.1, "ωB97M-V in C-PCM": 69.1}]}, {"quantity": "the free energy of the whole reaction with the neutral reagent, between separate molecules with no explicit water at 25 °C, in kJ/mol", "methods_and_checks": ["Each cluster is a free molecule, whose name gives the bond that breaks after a dash, or as atoms 1 and 2 of its SMILES, and one step's rate isn't a film's etch rate. The functionals' values are def2-TZVPD single points by PySCF 2.15.1, in SMD water unless another continuum is named, on B3LYP-D4's structures, which a learned potential proposed, and with B3LYP-D4's vibrations. Any CCSD(T) is Psi4 1.11's DLPNO, with MP2's correction to the basis limit and ωB97M-V's solvation. The separate reactants are the cluster alone, and the etchant with its waters, each at 1 mol/L but for water, which is pure.", "Against eight measured equilibria, ωB97M-V's net reactions are 28 kJ/mol (109%) too favourable for the four in which HF replaces a borate's OH, and 6 (47%) off on average for the rest."], "members": [{"member": "SiF₃–SiH₃", "ωB97M-V": -537.2, "PBE0-D3(BJ)": -511.5, "r²SCAN-D4": -520.2, "LC-ωPBE-D3(BJ)": -527.6, "CCSD(T)": -548.6, "ωB97M-V in C-PCM": -538.1}, {"member": "SiF₃–GeH₃", "ωB97M-V": -471.3, "PBE0-D3(BJ)": -450.4, "r²SCAN-D4": -455.8, "LC-ωPBE-D3(BJ)": -466.1, "CCSD(T)": -479.2, "ωB97M-V in C-PCM": -468.8}, {"member": "GeF₃–SiH₃", "ωB97M-V": -403.7, "PBE0-D3(BJ)": -385.4, "r²SCAN-D4": -390.5, "LC-ωPBE-D3(BJ)": -404.1, "CCSD(T)": -414.3, "ωB97M-V in C-PCM": -403.0}, {"member": "GeF₃–GeH₃", "ωB97M-V": -331.4, "PBE0-D3(BJ)": -317.1, "r²SCAN-D4": -321.0, "LC-ωPBE-D3(BJ)": -336.0, "CCSD(T)": -341.5, "ωB97M-V in C-PCM": -336.0}, {"member": "SiF₃–SnH₃", "ωB97M-V": -476.0, "PBE0-D3(BJ)": -455.5, "r²SCAN-D4": -464.8, "LC-ωPBE-D3(BJ)": -473.0, "CCSD(T)": -489.9, "ωB97M-V in C-PCM": -470.3}, {"member": "GeF₃–SnH₃", "ωB97M-V": -322.1, "PBE0-D3(BJ)": -308.5, "r²SCAN-D4": -315.3, "LC-ωPBE-D3(BJ)": -329.4, "CCSD(T)": -338.1, "ωB97M-V in C-PCM": -327.1}], "agreement": {"margin": 4.0, "all methods": {"on_each_member's_sign": {"agree": 6, "disagree": 0}, "on_each_pair's_order": {"agree": 13, "disagree": 0, "too_close_to_tell": 2}}, "PBE0-D3(BJ) against ωB97M-V": {"on_each_member's_sign": {"agree": 6, "disagree": 0}, "on_each_pair's_order": {"agree": 15, "disagree": 0}, "mean_difference": 18.9, "mean_absolute_difference_as_percent_of_the_mean_size": 4.5, "mean_absolute_difference_in_changes_between_members_as_percent_of_their_mean_size": 5.2}, "r²SCAN-D4 against ωB97M-V": {"on_each_member's_sign": {"agree": 6, "disagree": 0}, "on_each_pair's_order": {"agree": 15, "disagree": 0}, "mean_difference": 12.3, "mean_absolute_difference_as_percent_of_the_mean_size": 2.9, "mean_absolute_difference_in_changes_between_members_as_percent_of_their_mean_size": 4.3}, "LC-ωPBE-D3(BJ) against ωB97M-V": {"on_each_member's_sign": {"agree": 6, "disagree": 0}, "on_each_pair's_order": {"agree": 15, "disagree": 0}, "mean_difference": 0.917, "mean_absolute_difference_as_percent_of_the_mean_size": 1.2, "mean_absolute_difference_in_changes_between_members_as_percent_of_their_mean_size": 7.4}, "CCSD(T) against ωB97M-V": {"on_each_member's_sign": {"agree": 6, "disagree": 0}, "on_each_pair's_order": {"agree": 14, "disagree": 0, "too_close_to_tell": 1}, "mean_difference": -11.6, "mean_absolute_difference_as_percent_of_the_mean_size": 2.8, "mean_absolute_difference_in_changes_between_members_as_percent_of_their_mean_size": 3.3}, "ωB97M-V in C-PCM against ωB97M-V": {"on_each_member's_sign": {"agree": 6, "disagree": 0}, "on_each_pair's_order": {"agree": 14, "disagree": 0, "too_close_to_tell": 1}, "mean_difference": -0.267, "mean_absolute_difference_as_percent_of_the_mean_size": 0.8, "mean_absolute_difference_in_changes_between_members_as_percent_of_their_mean_size": 4.8}}}]}